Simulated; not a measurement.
{"formula": "BaPaO3", "space_group": "Pm-3m", "property": "relaxed structure and formation energy", "method": {"name": "r²SCAN", "program": "dft", "known_error": "On compounds of Pa to Cm in our tests, with or without rVV10, it missed over 50 measured formation enthalpies by 0.07 to 0.08 eV per atom and 147 volumes by 2.2% on average."}, "notes": ["A learned potential took the relaxation's first steps, and DFT finished it. No distortion of lower symmetry was looked for, except any that an order of spins or orbitals brings, so the crystal may be unstable against one.", "The values with spin–orbit coupling rest on a further run, with no atom moved and the spins started along c. All the others leave it out. With Pa to Cm we haven't tested the coupling's effect on the formation energy against measurement, and it can differ much between functionals and between programs.", "The hull is built from a list of measured and predicted phases of these elements, in the same method. Most of those were relaxed by a learned potential and then loosely by DFT, which in a few left the potential's cell as it was.", "In our tests the cohesive energies of Th to Cm missed by up to 1 eV per atom.", "The formation energy is relative to bcc Ba, tetragonal Pa and O₂ molecules.", "A real form can lie above another if it is made at high pressure or temperature. DFT can also misrank two forms, as r²SCAN puts rutile above anatase, and hcp Co above bcc.", "Few compounds of Pa have been made, so a missing competing phase is likelier than usual.", "A partly filled 5f shell has several states in r²SCAN, and a calculation can end in one that is up to 0.1 eV per atom above the lowest, with another gap and another ranking of the magnetic orders.", "The moments on protactinium are the spins alone, without the orbital moment, which opposes the spin and is usually as large or larger. The real moments on protactinium, and their order, may be quite different, or they may vanish.", "Protactinium has no stable isotope, so this crystal is radioactive.", "Its gap is called direct or indirect in the zone of the magnetic cell, which is twice as large as the crystal's primitive cell and folds its bands. r²SCAN puts the filled 5f levels of protactinium too high and the empty ones too low, so the real gap may be much wider than r²SCAN's, as it was by 1.5 to 2 eV in our tests of three dioxides.", "Its two gaps alone don't show whether spin–orbit coupling has inverted the bands.", "With spin–orbit coupling a gap in r²SCAN is usually too narrow, unless the bands are inverted, so it needn't be nearer the real one than the gap without.", "r²SCAN can choose the wrong magnetic order, or give one to a crystal that really has none."], "structure": {"cell": {"a": 4.49}, "sites": [["Ba", "1a", 0, 0, 0], ["Pa", "1b", 0.5, 0.5, 0.5], ["O", "3c", 0, 0.5, 0.5]], "relaxed_in": "r²SCAN", "before_relaxation": {"source": "a calculated one from the Materials Project", "space_group": "Pm-3m", "cell": {"a": 4.494}, "sites": [["Ba", "1a", 0, 0, 0], ["Pa", "1b", 0.5, 0.5, 0.5], ["O", "3c", 0, 0.5, 0.5]]}}, "values": {"formation_energy_eV_per_atom": -3.449, "energy_above_hull_meV_per_atom": 57, "cohesive_energy_eV_per_atom": 6.84, "band_gap_eV": 0.29, "gap_is_direct": true, "least_direct_gap_eV": 0.29, "density_g_per_cm3": 7.64, "volume_Å3_per_atom": 18.11, "magnetic_order": "antiferromagnetic", "kind_of_order_is_decided_in_this_method": true, "net_moment_μB_per_formula_unit": 0.0, "formation_energy_with_spin_orbit_eV_per_atom": -3.449, "band_gap_with_spin_orbit_eV": 0.18, "dimensions_of_bonding": 3, "is_polar": false, "nearest_neighbours_Å": {"Pa–O": 2.25, "Ba–O": 3.17}, "neighbours": {"Ba": "12 O at 3.17 Å [BaO₁₂ cuboctahedron]", "Pa": "6 O at 2.25 Å [PaO₆ octahedron]", "O": "2 Pa at 2.25 Å (180° apart) and 4 Ba at 3.17 Å"}, "shortest_distances_of_other_pairs_Å": {"Ba–Pa": 3.89}, "lowest_mixture_of_other_formulas": [{"formula": "Ba2Pa2O7", "space_group": "Imma", "share_of_atoms": 0.6, "formation_energy_eV_per_atom": -3.695, "structure_is_by_analogy": true}, {"formula": "Ba5Pa3O12", "space_group": "P-62m", "share_of_atoms": 0.364, "formation_energy_eV_per_atom": -3.497, "structure_is_from": "Alexandria"}, {"formula": "Pa", "share_of_atoms": 0.036}], "energy_above_that_mixture_meV_per_atom": 39}, "notes_on_the_results": {"notes": ["Through its 12 O, Ba shares faces with 6 Ba and 8 Pa, and corners with 12 Ba. Through its 6 O, Pa shares faces with 8 Ba, and corners with 6 Pa (Pa–O–Pa 180°).", "The crystal lies 57 meV per atom above another structure of this formula, one built by analogy with a form of BaUO₃, in space group Pnma. That structure has a formation energy of −3.506 eV per atom and 17.6 Å³ per atom, and is listed with 20 atoms in its primitive cell. On its own mesh of k-points, that structure's gap is 1.0 eV in r²SCAN (a full calculation may find another magnetic order, and a gap that differs by about 1 eV).", "The relaxed crystal is itself among the listed phases, one from the Materials Project, and the Materials Project or the COD lists a sample in its space group."]}, "run_times": {"relaxation_and_ground_state": ["r²SCAN single point, 9 runs: from 4 s (5 atoms, 256 k-points, light settings) to 27 s (10 atoms, 128 k-points, spin-polarised, light settings) on 4 vCPUs, summing to 2.1 min.", "r²SCAN relaxation (5 atoms, 500 k-points, spin-polarised, 5 steps): 52 s on 4 vCPUs (AMD EPYC 7R13).", "r²SCAN single point with band energies, 3 runs (10 atoms, spin-polarised): from 12 s (4×4×4 k-mesh, bands at 8 k-points) to 19 s (6×6×6 k-mesh, bands at 47 k-points) on 4 vCPUs, summing to 47 s.", "r²SCAN+SOC single point with band energies (10 atoms, 4×4×4 k-mesh, bands at 8 k-points): 35 s on 16 vCPUs (AMD EPYC).", "r²SCAN+SOC single point with band energies (10 atoms, 4×4×4 k-mesh, with a search for the band edges over many further k-points): 9 s on one H100 GPU.", "Together these used 25 vCPU-minutes and 9 s of an H100."]}}